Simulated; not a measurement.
{"formula": "NaSr2AcO4", "space_group": "P2/m", "property": "orbital make-up of the electronic states", "method": {"name": "r²SCAN, with Löwdin's projections of the states", "program": "our DFT code", "known_error": "In our tests on 61 crystals, our DFT code and VASP agreed within 0.05 eV on a centre and 1 point on a share nine times in ten, but another choice of orbitals often changes a share by 10 to 60% of itself, and typically moves a centre by 0.1 eV, or by 0.3 for an early metal's d and 0.7 for a metal's p."}, "notes": ["Our DFT code projects the states on free atoms' orbitals, made orthogonal by Löwdin's method, and our own script averages over energy, so counts and shares are approximate.", "A shell's centre is the mean energy of the middle 80% of its filled states, over all its element's atoms, and its marks are the means around their 10% and 90% points. Its count includes its share of the bonds, so a formally empty shell has one too.", "What a shell has below the lowest energy that is counted, as in the 2s bands of N, O and F, is left out, so its count can be short.", "Energies are from the valence-band top, and states are counted down to −12 eV. A shell may have gaps between its marks, so its centre is a mean and needn't be a level. Weight in a distant band can pull a mark far out, and the centre too.", "The shares of the highest filled and the lowest empty state are means over any states that are degenerate with them. Those within 0.3 eV can differ, since a flatter band nearby can outweigh that state.", "The rest of the states lies in shells that aren't named, such as most elements' outer s, or in no orbital, as between the atoms. Most metals' empty p shells aren't projected on, so their neighbours' counts and shares take in part of that weight.", "The empty d shell of Sr is projected on for the shares, and not for the counts.", "The d shells of Sr and Ac are wide enough to take in part of the neighbours' states, so their weight in the filled states can be too high.", "The f shell of Ac is empty in the free atom, so its count is mixed in from other states, and its weight in the filled states depends much on the projection.", "The values leave out spin–orbit coupling.", "The remaining notes are on the crystal's structure and ground state.", "The gap in r²SCAN is typically 20 to 30% too narrow, by our tests."], "values": {"filled_shells": {"Ac 6d": {"electrons_per_atom": 1.2, "centre_eV": -1.86, "lower_mark_eV": -2.5, "upper_mark_eV": -1.0}, "Ac 5f": {"electrons_per_atom": 0.5, "centre_eV": -1.31, "lower_mark_eV": -2.2, "upper_mark_eV": -0.4}, "O 2p": {"electrons_per_atom": 5.1, "centre_eV": -1.29, "lower_mark_eV": -2.3, "upper_mark_eV": -0.4}}, "shares_within_0.3_eV_of_the_valence_band_top_percent": {"O 2p": 86, "Sr 4d": 4, "Ac 5f": 3, "the rest": 7}, "shares_within_0.3_eV_of_the_conduction_band_bottom_percent": {"Ac 6d": 50, "Sr 4d": 45, "O 2p": 3, "Ac 5f": 1, "the rest": 1}, "shares_of_the_highest_filled_state_percent": {"O 2p": 89, "Ac 5f": 4, "the rest": 7}, "shares_of_the_lowest_empty_state_percent": {"Ac 6d": 49, "Sr 4d": 47, "O 2p": 3, "the rest": 1}}, "structure": {"cell": {"a": 6.176, "b": 3.72, "c": 6.313, "beta": 107.98}, "sites": [["Na", "1a", 0, 0, 0], ["Sr", "1f", 0, 0.5, 0.5], ["Sr", "1g", 0.5, 0, 0.5], ["Ac", "1e", 0.5, 0.5, 0], ["O", "2m", 0.2565, 0, 0.7553], ["O", "2n", 0.2697, 0.5, 0.2616]], "relaxed_in": "r²SCAN", "starting_structure": "a calculated one from the Alexandria database"}, "ground_state": {"method": "r²SCAN", "program": "our DFT code", "energy_above_hull_meV_per_atom": 49, "magnetic_order": "none"}, "run_times": {"this_property": ["Our DFT code, r²SCAN single point with density of states, 2 runs (8 atoms, 140 k-points, 1,350-point k-mesh for the density of states): 30 to 34 s each on 16 vCPUs (Intel Xeon).", "Of these, the runs added for the analysis of the shells (methods run: r²SCAN) used 8.0 vCPU-minutes.", "Of these, the runs added for the analysis of the band edges (methods run: r²SCAN) used 9.1 vCPU-minutes.", "A calculation may also rest on runs that weren't added for it."]}}